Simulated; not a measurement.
{"formula": "Sr2NdTaO6", "space_group": "P2_1/c", "property": "point defect", "of": {"defect": "O vacancy", "site": ["O", "4e", 0.1772, 0.0352, 0.2722]}, "method": {"name": "DD-RSH-CAM supercell at one k-point, with the atoms held where r²SCAN left them after a search in PBEsol, and corrected for its size", "program": "VASP 6.6.1, with our DFT code for the band gap and the permittivities, and pydefect 0.10.1 for the correction", "known_error": "Seven anion vacancies' levels were 0.2 eV from measured ones on average."}, "notes": ["The remaining notes are on the crystal's structure and ground state.", "Nd is calculated as trivalent, with its 4f electrons held in the core, so their moment and levels are left out. Its PAW file is pslibrary's, regenerated with an added f projector that was set by agreement with VASP.", "The gap in r²SCAN is usually too narrow, but the 4f levels that are left out, above all Pr's and Tb's, can really lie inside a wide gap, and make the real one narrower still.", "The ground state's values with spin–orbit coupling are our DFT code's without it, plus the changes that VASP finds in r²SCAN, since our DFT code can't add it with our PAW files that hold 4f electrons in the core."], "caution": "Some of these results are doubtful; see the notes after them.", "structure": {"cell": {"a": 5.871, "b": 6.015, "c": 10.203, "beta": 124.82}, "sites": [["Sr", "4e", 0.2604, 0.0443, 0.7487], ["Nd", "2a", 0, 0, 0], ["Ta", "2d", 0.5, 0, 0.5], ["O", "4e", 0.1772, 0.0352, 0.2722], ["O", "4e", 0.2735, 0.6863, 0.0469], ["O", "4e", 0.3732, 0.2729, 0.555]], "relaxed_in": "r²SCAN", "starting_structure": "a measured one from the Crystallography Open Database"}, "values": {"host_band_gap_eV": 6.64, "stable_charges": [2, 1, 0], "further_charges_may_be_stable": true, "transition_levels": [{"charges": "+2/+1", "above_valence_band_eV": 4.56, "below_conduction_band_eV": 2.09}, {"charges": "+1/0", "above_valence_band_eV": 5.33, "below_conduction_band_eV": 1.31}]}, "ground_state": {"method": "r²SCAN", "program": "our DFT code", "energy_above_hull_meV_per_atom": 0, "magnetic_order_without_4f_moments": "none"}, "notes_on_the_results": {"notes": ["Charges from +2 to 0 were calculated, in a supercell of 80 atoms whose images lie 11.7 Å apart. There, at one mean-value k-point, away from Γ, VASP relaxed eight defect structures with PBEsol, and then, with r²SCAN, the best at each charge that the defect held. A relaxation stops, often at its first step in the second functional, once it is predicted to gain under 4 meV more in the first or 8 meV in the second, and that gain is counted. One that runs out of steps may have up to 50 meV left. The size correction (after Kumagai and Oba) uses a static permittivity of 27 to 36 by axis. Of three sites it is on the one that is lowest at a charge of +2, by 0.02 and 0.13 eV in PBEsol. Its other charges were started only there, and on another site its levels may differ.", "VASP then ran DD-RSH-CAM on three of the defect's structures and on the perfect cell, with the atoms held. Those are the states that were stable in r²SCAN or might become so, and the hybrid hasn't tested any other charge. The valence-band top is the perfect cell's highest level, moved by r²SCAN's step from its k-point to the true top, and the gap of 6.6 eV is DD-RSH-CAM's by our DFT code. These values leave out spin–orbit coupling, which narrows the ground state's gap by 0.06 eV. The 4f electrons of Nd are held in the core, so any band edge, level or trapping that they would bring is left out. DD-RSH-CAM's share of exact exchange falls from 100% at short range to 24% at long range, which is the inverse of the crystal's electronic permittivity, and is half way between at 0.3 Å. Where a band edge is made of d levels whose shell isn't full, DD-RSH-CAM's gap can be far too wide: by 1 to 3 eV in the monoxides from MnO to NiO (Liu et al., 2020, J. Phys.: Condens. Matter 32, 015502). In our tests it is 0.7 eV too wide in TiO₂, whose shell is empty, and in LiCoO₂, whose cobalt has no moment, it is 6.5 eV where HSE06 gives 4.2.", "As the Fermi level rises through the gap, the defect's charge goes from +2 to +1, then 0. (+2/+1) lies 4.56 eV above the valence-band top and 2.09 eV below the conduction-band bottom. (+1/0) lies 5.33 eV above the valence-band top and 1.31 eV below the conduction-band bottom. No negative state was found to be stable in the gap.", "Counting from the valence-band top, the study from r²SCAN's energies, in HSE06's gap of 5.3 eV, has (+2/+1) at 3.52 eV; (+1/0) at 4.41 eV. That puts (+2/+1) 1.75 eV and (+1/0) 0.86 eV below HSE06's conduction-band bottom.", "At a charge of +2, its nearest Ta (at first 2.00 Å away) moves about 0.25 Å outwards, and its nearest Nd (at first 2.35 Å away) moves about 0.2 Å outwards. At a charge of +1, with one unpaired electron and 63% of the atoms' spin on one Ta, one Nd, one Sr and one O, its nearest Ta (at first 2.00 Å away) moves about 0.1 Å outwards, and its nearest Nd (at first 2.35 Å away) moves about 0.05 Å outwards. At a charge of 0, its nearest Ta (at first 2.00 Å away) moves by under 0.05 Å on average, and its nearest Nd (at first 2.35 Å away) moves by under 0.05 Å on average.", "At a charge of +1, DD-RSH-CAM leaves a force of 1.0 eV/Å, net of any in the perfect cell, on an atom, so that state might gain up to some tenths of an eV by relaxing.", "No run was made at a negative charge, since the search stops where PBEsol shows no level of the defect's own for more electrons, so such a state isn't ruled out."]}, "run_times": {"this_property": ["Our DFT code, r²SCAN DFPT permittivity and Born charges with their ground state (20 atoms, 36 k-points, 144-point k-mesh for the field's response in a reduced basis): 2.5 min on 16 vCPUs (AMD EPYC).", "Our DFT code, RPA@r²SCAN dielectric matrix at one q-point with its ground state (20 atoms, 2 k-points, 1,234 empty bands, 150 eV screening cutoff): 32 s on 16 vCPUs (Intel Xeon).", "Our DFT code, DD-RSH-CAM single point (20 atoms, 24 k-points): 75 s on 16 vCPUs (Intel Xeon).", "Our DFT code, DD-RSH-CAM's screened stand-in single point with band energies (20 atoms, 24 k-points, bands at 4 k-points): 92 s on 16 vCPUs (AMD EPYC).", "Our DFT code, r²SCAN single point (20 atoms, 36 k-points): 9 s on 4 vCPUs (Intel Xeon 6975P-C).", "Our DFT code, HSE06 single point with band energies (20 atoms, 24 k-points, bands at 4 k-points): 97 s on 16 vCPUs (AMD EPYC).", "Our DFT code, r²SCAN single point with band energies (20 atoms, 64 k-points, bands at 4 k-points): 29 s on 4 vCPUs (AMD EPYC).", "Our DFT code, r²SCAN DFPT Γ-point phonons, permittivity and Born charges with their ground state (20 atoms, 36 k-points, 144-point k-mesh for the field's response in a reduced basis): 9.6 min on 16 vCPUs (AMD EPYC).", "pydefect, finite-size charge corrections, 10 runs: 2 to 3 s each on 4 vCPUs (AMD EPYC), summing to 25 s.", "Its runs, timed or not, include those on the perfect crystal, and the semilocal search for the defect's structures."]}}